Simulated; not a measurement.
{"formula": "KAs4O6I", "space_group": "P6/mmm", "property": "infrared spectrum", "method": {"name": "r²SCAN+rVV10, from the harmonic vibrations at Γ and the Born charges, with the response to a field in r²SCAN", "program": "dft", "known_error": "In our tests of r²SCAN on 200 measured infrared and Raman lines of 41 crystals, half of the frequencies were within 1.6% and nine in ten within 7%, soft ones worst, but no intensity was compared with a measurement."}, "notes": ["Only a few kinds of bond are examined in naming a mode's motion, so it may also stretch others.", "The lines are at their harmonic, transverse frequencies. Stability away from Γ wasn't calculated. Intensities are areas, averaged over directions and for a mole of the formula as it's written. A relative one has the largest as 100, and is null where symmetry forbids the line. Brackets give the direction of the field that is absorbed. Only the main shares of the kinetic energy are given.", "The values leave out spin–orbit coupling.", "The remaining notes are on the crystal's structure and ground state.", "The gap in r²SCAN+rVV10 is typically 20 to 30% too narrow, by our tests."], "structure": {"cell": {"a": 5.276, "c": 9.009}, "sites": [["K", "1a", 0, 0, 0], ["As", "4h", "1/3", "2/3", 0.2837], ["O", "6i", 0.5, 0, 0.1755], ["I", "1b", 0, 0, 0.5]], "relaxed_in": "r²SCAN+rVV10", "starting_structure": "a measured one from the Crystallography Open Database"}, "values": {"infrared_active_lines": 7, "strongest_line_cm-1": 560, "its_intensity_km_per_mol": 6337, "total_intensity_km_per_mol": 8500, "highest_polar_longitudinal_frequency_cm-1": 699, "lines": [{"frequency_cm-1": 45, "symmetry": "E1g", "relative_intensity": null, "raman_active": true, "kinetic_energy": "As 76%, O 24%"}, {"frequency_cm-1": 64, "symmetry": "A2u (∥ c)", "relative_intensity": 0, "raman_active": false, "kinetic_energy": "I 66%, K 25%"}, {"frequency_cm-1": 76, "symmetry": "E1u (⊥ c)", "relative_intensity": 2, "raman_active": false, "kinetic_energy": "K 59%, I 39%"}, {"frequency_cm-1": 82, "symmetry": "A1g", "relative_intensity": null, "raman_active": true, "kinetic_energy": "As 76%, O 24%"}, {"frequency_cm-1": 87, "symmetry": "E1u (⊥ c)", "relative_intensity": 0, "raman_active": false, "kinetic_energy": "I 38%, K 34%, As 22%"}, {"frequency_cm-1": 89, "symmetry": "B2g", "relative_intensity": null, "raman_active": false, "kinetic_energy": "O 100%"}, {"frequency_cm-1": 93, "symmetry": "B1u", "relative_intensity": null, "raman_active": false, "kinetic_energy": "O 100%"}, {"frequency_cm-1": 120, "symmetry": "A2u (∥ c)", "relative_intensity": 0, "raman_active": false, "kinetic_energy": "K 68%"}, {"frequency_cm-1": 179, "symmetry": "E2u", "relative_intensity": null, "raman_active": false, "kinetic_energy": "As 71%, O 29%"}, {"frequency_cm-1": 185, "symmetry": "E2g", "relative_intensity": null, "raman_active": true, "kinetic_energy": "As 73%, O 27%"}, {"frequency_cm-1": 221, "symmetry": "B1g", "relative_intensity": null, "raman_active": false, "kinetic_energy": "As 95%"}, {"frequency_cm-1": 231, "symmetry": "B2u", "relative_intensity": null, "raman_active": false, "kinetic_energy": "As 95%"}, {"frequency_cm-1": 300, "symmetry": "E1g", "relative_intensity": null, "raman_active": true, "kinetic_energy": "O 85%"}, {"frequency_cm-1": 301, "symmetry": "E1u (⊥ c)", "relative_intensity": 19, "raman_active": false, "kinetic_energy": "O 85%"}, {"frequency_cm-1": 527, "symmetry": "E2u", "relative_intensity": null, "raman_active": false, "kinetic_energy": "O 71%, As 29%", "motion": "stretches As–O"}, {"frequency_cm-1": 543, "symmetry": "E2g", "relative_intensity": null, "raman_active": true, "kinetic_energy": "O 73%, As 27%", "motion": "stretches As–O"}, {"frequency_cm-1": 559, "symmetry": "E1g", "relative_intensity": null, "raman_active": true, "kinetic_energy": "O 91%", "motion": "stretches As–O"}, {"frequency_cm-1": 560, "symmetry": "E1u (⊥ c)", "relative_intensity": 100, "raman_active": false, "kinetic_energy": "O 91%", "motion": "stretches As–O"}, {"frequency_cm-1": 634, "symmetry": "A2u (∥ c)", "relative_intensity": 12, "raman_active": false, "kinetic_energy": "O 76%, As 24%", "motion": "stretches As–O"}, {"frequency_cm-1": 680, "symmetry": "A1g", "relative_intensity": null, "raman_active": true, "kinetic_energy": "O 76%, As 24%", "motion": "stretches As–O"}, {"frequency_cm-1": 785, "symmetry": "B1g", "relative_intensity": null, "raman_active": false, "kinetic_energy": "O 95%", "motion": "stretches As–O"}, {"frequency_cm-1": 792, "symmetry": "B2u", "relative_intensity": null, "raman_active": false, "kinetic_energy": "O 95%", "motion": "stretches As–O"}]}, "ground_state": {"method": "r²SCAN+rVV10", "program": "dft", "energy_above_hull_meV_per_atom": 0, "magnetic_order": "none"}, "notes_on_the_results": {"notes": ["By symmetry, the optical modes are 2A1g + 3E1g + 2E2g, seen in Raman spectra alone; 3A2u + 4E1u, seen in infrared spectra alone; and 2B1g + B1u + B2g + 2B2u + 2E2u, seen in neither.", "The Born charges, as means over directions and each element's atoms, are 1.36 for K, 3.12 for As, −2.05 for O and −1.57 for I. A line's dipole needn't follow from the mean Born charges, since their principal values run from 1.18 to 1.73 for K, from 1.75 to 3.80 for As, from −3.96 to −0.91 for O and from −1.78 to −1.13 for I."]}, "run_times": {"this_property": ["r²SCAN+rVV10 finite-difference Γ-point phonons with their ground state (12 atoms, 75 k-points): 28 s on 16 vCPUs (AMD EPYC).", "r²SCAN DFPT permittivity and Born charges with their ground state (12 atoms, 75 k-points, further k-points of its own for the field's response): 17 s on 16 vCPUs (AMD EPYC).", "Together these used 12 vCPU-minutes."]}}